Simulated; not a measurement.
{"series": "Ru(EtCp)2* + O* → Ru(cyclo[C(CH2CH3)CCHCHCH])(EtCp)* + OH* (EtCp is ethylcyclopentadienyl, C7H9) on Ru(10-15)", "what_changes": "the layer that covers the face", "about": "These values are gathered from the members' own records, and the series may have further members that aren't given here. A pair of members is compared in the methods that have both. The methods disagree on it if two put it in opposite orders, each by more than any stated margin, and it's otherwise too close to tell if one is within that margin. Signs are counted likewise. A percentage is null where the mean size is within the margin. Agreement between methods doesn't show that they're right.", "quantities": [{"quantity": "the top above the reactants, in eV", "methods_and_checks": ["Plane-wave PAW DFT. rev-vdW-DF2 made the structures and vibrations, from starts that learned potentials proposed, and r²SCAN+rVV10, optB88-vdW and RPBE are single points on those structures. optB88-vdW is close kin to rev-vdW-DF2, so their agreement shows little. RPBE has no dispersion, so it binds large fragments too weakly, to the slab and to each other. A star marks what is adsorbed. Energies are electronic, with no zero-point energy unless they say so. PET-MAD ran with D3 dispersion. A covered cell keeps its whole layer, and no barrier to getting through that is counted. Against 15 barriers of small molecules on Ru, Rh, Ir and NiAl, derived from measurements (three are those of functionals that match molecular beams, one of them RPBE), the mean absolute error was 0.41 eV (46% of the mean size) in rev-vdW-DF2, 0.50 (55%) in r²SCAN+rVV10, 0.35 (39%) in optB88-vdW and 0.16 (18%) in RPBE. On average rev-vdW-DF2 put the 7 from the gas 0.56 eV (77%) too low, the 5 splittings on the surface 0.29 eV (31%) too low and the 3 recombinations 0.28 eV (22%) too high. In rev-vdW-DF2, 29 differences between them of over 0.2 eV (0.87 on average) were 58% off, and 86% had the right sign. So rev-vdW-DF2 missed our pass mark (0.2 eV and 25%, with differences under 50% off and 85% right in sign). RPBE met it. Trends between faces are barely tested. No measured case had a halogen, a precursor or a large ligand, or was on Mo or a silicide. That check is of clean faces. Among spectators only two values were checked, water's binding among O on Ru and CO's barrier to burning among O on Rh (with 0.44 of a layer, against the measured 0.5), and the mean absolute error was 0.18 eV (20% of the mean size) in rev-vdW-DF2, 0.33 (37%) in r²SCAN+rVV10, 0.18 (21%) in optB88-vdW and 0.27 (30%) in RPBE. These are too few for a pass."], "members": [{"member": "none", "rev-vdW-DF2": 1.27, "r²SCAN+rVV10": 1.43, "optB88-vdW": 1.29, "RPBE": 1.22}, {"member": "O*, 10 in the cell, or 5.9 a nm²", "note": "Its own record lists doubts. ", "rev-vdW-DF2": 1.48, "r²SCAN+rVV10": 1.48, "optB88-vdW": 1.65, "RPBE": 2.19}], "agreement": {"margin": 0.05, "all methods but RPBE": {"on_each_member's_sign": {"agree": 2, "disagree": 0}, "on_each_pair's_order": {"agree": 0, "disagree": 0, "too_close_to_tell": 1}}, "all methods": {"on_each_member's_sign": {"agree": 2, "disagree": 0}, "on_each_pair's_order": {"agree": 0, "disagree": 0, "too_close_to_tell": 1}}, "r²SCAN+rVV10 against rev-vdW-DF2": {"on_each_member's_sign": {"agree": 2, "disagree": 0}, "on_each_pair's_order": {"agree": 0, "disagree": 0, "too_close_to_tell": 1}, "mean_difference": 0.08, "mean_absolute_difference_as_percent_of_the_mean_size": 5.8, "mean_absolute_difference_in_changes_between_members_as_percent_of_their_mean_size": 76.2}, "optB88-vdW against rev-vdW-DF2": {"on_each_member's_sign": {"agree": 2, "disagree": 0}, "on_each_pair's_order": {"agree": 1, "disagree": 0}, "mean_difference": 0.095, "mean_absolute_difference_as_percent_of_the_mean_size": 6.9, "mean_absolute_difference_in_changes_between_members_as_percent_of_their_mean_size": 71.4}, "RPBE against rev-vdW-DF2": {"on_each_member's_sign": {"agree": 2, "disagree": 0}, "on_each_pair's_order": {"agree": 1, "disagree": 0}, "mean_difference": 0.33, "mean_absolute_difference_as_percent_of_the_mean_size": 27.6, "mean_absolute_difference_in_changes_between_members_as_percent_of_their_mean_size": 361.9}}}]}